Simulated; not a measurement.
{"formula": "La4PdAu", "space_group": "P4/mcc", "property": "electric field gradients and quadrupole couplings", "method": {"name": "r²SCAN", "program": "our DFT code", "known_error": "These runs use our DFT code's usual PAW data, as the ground state did."}, "notes": ["The gradients are for atoms at rest. Vzz is the tensor's principal value of largest size. A coupling is the size of eQVzz/h, for the isotope's tabulated quadrupole moment Q (Stone, IAEA, INDC(NDS)-0833, 2021).", "Spin–orbit coupling is left out, which can move the gradients at and beside Au. In our tests it moved some heavy elements' by next to nothing, and Bi's in Bi₂Se₃ by over half.", "The remaining notes are on the crystal's structure and ground state.", "r²SCAN can give a metal moments that are too large, or that the real one lacks, and can choose the wrong order."], "caution": "Some of these results are doubtful; see the notes after them.", "structure": {"cell": {"a": 7.399, "c": 6.637}, "sites": [["La", "8m", 0.1713, 0.3211, 0], ["Pd", "2a", 0, 0, 0.25], ["Au", "2c", 0.5, 0.5, 0.25]], "relaxed_in": "r²SCAN", "starting_structure": "a calculated one from the Alexandria database"}, "values": {"sites": {"La": {"Vzz_1e21_V_per_m2": 10.9, "asymmetry": 0.93, "isotope": "139La", "quadrupole_coupling_size_MHz": 54.2, "highest_NQR_line_MHz": 10.5}, "Pd": {"Vzz_1e21_V_per_m2": -3.08, "asymmetry": 0.0, "isotope": "105Pd", "quadrupole_coupling_size_MHz": 49.2, "highest_NQR_line_MHz": 14.8}, "Au": {"Vzz_1e21_V_per_m2": 3.67, "asymmetry": 0.0, "Vzz_axis": "along c (towards a neighbouring Au)", "isotope": "197Au", "quadrupole_coupling_size_MHz": 48.5, "highest_NQR_line_MHz": 24.3}}}, "ground_state": {"method": "r²SCAN", "program": "our DFT code", "energy_above_hull_meV_per_atom": 47, "magnetic_order": "antiferromagnetic"}, "notes_on_the_results": {"notes": ["By Löwdin's projections in our DFT code, Au's d orbitals hold 9.58 electrons, and dxy + dx²−y² − (dxz + dyz)/2 − dz² is −0.02, with z along the axis of Vzz. These counts move charge from anions to cations, so they compare only between sites with like neighbours, and to about 0.03 electron. A positive imbalance makes Vzz more positive, but uneven p orbitals, which aren't counted, often outweigh it.", "The gradient at Pd is what is left of large parts that cancel. In our repeats of gradients over 0.3 × 10²¹ V/m² that passed our other checks, our DFT code's and VASP's sizes differed by over a quarter at 3 of 36 sites of Pd.", "The gradient at Au is less sure than the known error says. Those of linear gold(I) were 11 to 38% too small, and those of square-planar gold(III) up to 1.9 mm/s off, most of all where the measured one is near zero.", "At La and Pd, a coarser mesh of k-points may change the gradient by up to a quarter, or by 0.04 × 10²¹ V/m² where it is small.", "The gradients are those of the magnetic state, whose order, uneven filling of the orbitals or slight distortion can give a site a gradient or an asymmetry that the structure's symmetry forbids. Where it makes a site's atoms differ, the largest is given. Vzz runs from −3.08 to −2.51 at Pd. An NQR line leaves out the hyperfine field of that order, which would split it.", "Where the asymmetry is near 1, Vzz's sign and axis say little."]}, "run_times": {"this_property": ["Our DFT code, r²SCAN single point with electric field gradients (24 atoms, 294 k-points, spin-polarised): 14 min on 16 vCPUs (Intel Xeon).", "Our DFT code, r²SCAN single point with electric field gradients on a coarser k-mesh as a check (24 atoms, 128 k-points, spin-polarised): 6.1 min on 16 vCPUs (Intel Xeon).", "Our DFT code, r²SCAN single point, 2 runs (24 atoms, 128 k-points, spin-polarised): 2.1 to 3.4 min each on 16 vCPUs (AMD EPYC).", "Together these used 6.9 vCPU-hours."]}}